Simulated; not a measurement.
{"formula": "AgIn12Bi6", "space_group": "R-3", "property": "orbital make-up of the electronic states", "method": {"name": "r²SCAN+rVV10, with Löwdin's projections of the states", "program": "our DFT code", "known_error": "In our tests on 61 crystals, our DFT code and VASP agreed within 0.05 eV on a centre and 1 point on a share nine times in ten, but another choice of orbitals often changes a share by 10 to 60% of itself, and typically moves a centre by 0.1 eV, or by 0.3 for an early metal's d and 0.7 for a metal's p."}, "notes": ["Our DFT code projects the states on free atoms' orbitals, made orthogonal by Löwdin's method, and our own script averages over energy, so counts and shares are approximate.", "A shell's centre is the mean energy of the middle 80% of its filled states, over all its element's atoms, and its marks are the means around their 10% and 90% points. Its count includes its share of the bonds, so a formally empty shell has one too.", "Energies are from the Fermi level, and states are counted down to −12 eV, or −17 for In 5s, In 5p, Bi 6s and Bi 6p. A shell may have gaps between its marks, so its centre is a mean and needn't be a level. Weight in a distant band can pull a mark far out, and the centre too.", "Densities of states are of both spins, and are converged to about 5%, except beside narrow peaks and in dips. Those at the Fermi level are averaged over about 0.1 eV, so beside a steep edge they take in its tail.", "The rest of the states lies in shells that aren't named, such as most elements' outer s, or in no orbital, as between the atoms. Most metals' empty p shells aren't projected on, so their neighbours' counts and shares take in part of that weight.", "These states are calculated without spin–orbit coupling, which would split Bi 6p and In 5p."], "caution": "The crystal's structure or ground state is in some doubt; see the notes after the results.", "structure": {"cell": {"a": 11.411, "c": 14.656}, "sites": [["Ag", "3a", 0, 0, 0], ["In", "18f", 0.0789, 0.2256, 0.7396], ["In", "18f", 0.1232, 0.9206, 0.4128], ["Bi", "18f", 0.0967, 0.4986, 0.7794]], "relaxed_in": "r²SCAN+rVV10", "starting_structure": "a calculated one from the Alexandria database"}, "values": {"filled_shells": {"Ag 4d": {"electrons_per_atom": 9.8, "centre_eV": -5.07, "lower_mark_eV": -5.6, "upper_mark_eV": -4.3}, "In 5s": {"electrons_per_atom": 1.3, "centre_eV": -4.76, "lower_mark_eV": -8.1, "upper_mark_eV": -1.1}, "In 5p": {"electrons_per_atom": 1.7, "centre_eV": null, "lower_mark_eV": null, "upper_mark_eV": -0.6}, "Bi 6s": {"electrons_per_atom": 1.8, "centre_eV": -10.71, "lower_mark_eV": -11.8, "upper_mark_eV": -4.6}, "Bi 6p": {"electrons_per_atom": 3.2, "centre_eV": -2.66, "lower_mark_eV": -6.0, "upper_mark_eV": -0.5}}, "states_at_the_fermi_level_per_eV_per_atom": 0.44, "mean_states_per_eV_per_atom_in_ranges_from_the_fermi_level": {"−1.5 to 0 eV": 0.5, "−0.3 to 0 eV": 0.45, "0 to 0.3 eV": 0.42, "0 to 1.5 eV": 0.42}, "shares_at_the_fermi_level_percent": {"Bi 6p": 37, "In 5p": 37, "In 5s": 20, "Bi 6s": 2, "Ag 4d": 1, "the rest": 3}, "states_at_the_fermi_level_per_eV_per_atom_of_its_element": {"Ag 4d": 0.08, "In 5s": 0.14, "In 5p": 0.25, "Bi 6s": 0.034, "Bi 6p": 0.51}}, "ground_state": {"method": "r²SCAN+rVV10", "program": "our DFT code", "energy_above_hull_meV_per_atom": 89, "magnetic_order": "none"}, "notes_on_the_results": {"notes": ["Part of In 5p lies far down, among the s bands, which pull its lower mark down to −9.8 eV, and can pull its centre too, which comes out at −3.55 eV, so neither is given as a value.", "Within 1.5 eV of the Fermi level the density of states, per eV and atom and averaged over about 0.1 eV, is highest (0.54) at the lower end of that range. Within 1.5 eV of the Fermi level it is lowest (0.38) at +0.45 eV.", "The remaining notes are on the crystal's structure and ground state.", "The crystal's relaxation moved far from the starting structure."]}, "run_times": {"this_property": ["Our DFT code, r²SCAN+rVV10 single point with density of states (19 atoms, 5×5×5 k-mesh, 8×8×8 k-mesh for the density of states): 84 s on 16 vCPUs (Intel Xeon)."]}}